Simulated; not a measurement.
{"formula": "Sr2ZnBiN", "space_group": "P2_1/m", "property": "band gap under pressure", "method": {"name": "r²SCAN+rVV10, from cells of slightly less and more volume with the shape and atoms relaxed, at 0 K", "program": "dft", "known_error": "In our tests of r²SCAN on nine mostly stiff crystals without moments, the gap's dE/d ln V was on average 1.0 eV from the measured one and its dE/dP 7 meV per GPa, though a soft crystal's error per GPa can be many times that."}, "notes": ["The slopes leave out spin–orbit coupling, which can change them.", "The remaining notes are on the crystal's structure and ground state.", "Without spin–orbit coupling, the gap in r²SCAN+rVV10 of a compound of Pb, Bi or Po can be far wider than the real one, as it is in PbTe and Bi₂Te₃.", "With spin–orbit coupling a gap in r²SCAN+rVV10 is usually too narrow, so it needn't be nearer the real one than the gap without."], "caution": "Some of these results are doubtful; see the notes after them.", "values": {"gap_slope_with_pressure_meV_per_GPa": -20.1, "gap_slope_with_log_volume_eV": 0.94, "least_direct_gap_slope_with_log_volume_eV": -4.29, "hydrostatic_bulk_modulus_GPa": 47.0}, "structure": {"cell": {"a": 7.15, "b": 4.231, "c": 8.881, "beta": 108.7}, "sites": [["Sr", "2e", 0.1925, 0.25, 0.3654], ["Sr", "2e", 0.1936, 0.25, 0.969], ["Zn", "2e", 0.555, 0.25, 0.7622], ["Bi", "2e", 0.686, 0.25, 0.303], ["N", "2e", 0.834, 0.25, 0.8332]], "relaxed_in": "r²SCAN+rVV10", "starting_structure": "a guess, made by putting other elements into another crystal's structure, and relaxing or resizing it with learned potentials"}, "ground_state": {"method": "r²SCAN+rVV10", "program": "dft", "energy_above_hull_meV_per_atom": 0, "band_gap_eV": 0.46, "band_gap_with_spin_orbit_eV": 0.36, "magnetic_order": "none"}, "notes_on_the_results": {"notes": ["With 2% less and more volume (steps of 0.02 in ln V), and the shape and atoms relaxed, the pressure changes by +0.98 and −0.90 GPa, which is a bulk modulus of 47.0 GPa. Each 1% of volume changes a by 0.32%, b by 0.24% and c by 0.47%, and the angles too.", "The r²SCAN+rVV10 gap changes by −20 meV when squeezed and by +18 meV when stretched, so dE/d ln V is 0.94 eV and dE/dP is −20.1 meV per GPa.", "The least direct gap changes by +86 meV when squeezed and by −85 meV when stretched, so its dE/d ln V is −4.29 eV and its dE/dP is 91.3 meV per GPa.", "A slope of under 1 eV in the volume is within the method's error, so even its sign is unsure."]}, "run_times": {"this_property": ["r²SCAN+rVV10 relaxation in a fixed cell, 7 runs (10 atoms, 144 k-points): from 11 s (2 steps) to 22 s (4 steps) on 16 vCPUs (AMD EPYC), summing to 1.8 min.", "r²SCAN+rVV10 single point with band energies, 3 runs (10 atoms, 96 k-points): from 8 s (bands at 49 k-points) to 8 s (bands at 48 k-points) on 16 vCPUs (AMD EPYC), summing to 24 s.", "Together these used 35 vCPU-minutes."]}}